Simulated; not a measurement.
{"formula": "MgCd2Se3", "space_group": "Imm2", "property": "Seebeck coefficient against doping and temperature", "of": {"carriers": "electrons"}, "method": {"name": "Boltzmann equation at a constant relaxation time, on r²SCAN's bands with spin–orbit coupling and without rVV10", "program": "The DFT code and BoltzTraP2 26.3.1"}, "notes": ["BoltzTraP2 interpolated the bands from 239 k-points that symmetry leaves distinct, and misses further points near the edges by about 1 meV.", "Each mass is that of one parabolic band with as many electrons and the same conductivity or Seebeck coefficient.", "The values without an axis are for grains of all orientations side by side.", "While one sign of carrier conducts, the coefficient depends on how the relaxation time changes with energy, and not on its length. The second set of values has scattering in proportion to the density of states, which in doped crystals missed measurements by more, nearly always falling short, and sometimes had the wrong sign.", "The highest power factor is sought among the dopings of 10¹⁷ to 10²¹ per cm³ that give the coefficient the carriers' own sign, and leave the Fermi level within 0.5 eV of the gap.", "Doping only moves the Fermi level in the static crystal's bands, which is crude at 10²¹ per cm³. Phonon drag and polarons are left out, and whether the crystal can be so doped or so heated isn't calculated.", "The remaining notes are on the crystal's structure and ground state.", "The gap in r²SCAN+rVV10 is typically 20 to 30% too narrow, by our tests."], "caution": "Some of these results are doubtful; see the notes after them.", "values": {"net_doping_per_cm3": [1e+18, 1e+19, 1e+20, 1e+21], "seebeck_coefficient_microvolt_per_K": {"300 K": [-254, -94, -25, null], "600 K": [-345, -163, -51, null], "900 K": [-401, -212, -75, null]}, "seebeck_coefficient_with_scattering_by_density_of_states_microvolt_per_K": {"300 K": [-204, -59, -8, null], "600 K": [-290, -114, -17, null], "900 K": [-341, -156, -29, null]}, "seebeck_coefficient_by_axis_microvolt_per_K": {"a": {"300 K": [-254, -94, -25, null], "600 K": [-345, -163, -51, null], "900 K": [-401, -212, -75, null]}, "b": {"300 K": [-254, -94, -25, null], "600 K": [-345, -163, -50, null], "900 K": [-401, -212, -75, null]}, "c": {"300 K": [-254, -95, -25, null], "600 K": [-345, -163, -51, null], "900 K": [-401, -212, -75, null]}}, "conductivity_over_relaxation_time_1e18_per_ohm_m_s": {"300 K": [0.18, 1.6, 12, null], "600 K": [0.16, 1.6, 12, null], "900 K": [0.15, 1.5, 12, null]}, "conductivity_over_relaxation_time_by_axis_1e18_per_ohm_m_s": {"a": {"300 K": [0.18, 1.7, 13, null], "600 K": [0.17, 1.6, 12, null], "900 K": [0.16, 1.5, 12, null]}, "b": {"300 K": [0.17, 1.6, 12, null], "600 K": [0.16, 1.5, 12, null], "900 K": [0.15, 1.5, 12, null]}, "c": {"300 K": [0.17, 1.6, 12, null], "600 K": [0.16, 1.5, 12, null], "900 K": [0.15, 1.4, 12, null]}}, "undoped_seebeck_coefficient_microvolt_per_K": {"900 K": -676}, "undoped_seebeck_coefficient_with_scattering_by_density_of_states_microvolt_per_K": {"900 K": -913}, "undoped_seebeck_coefficient_by_axis_microvolt_per_K": {"a": {"900 K": -612}, "b": {"900 K": -732}, "c": {"900 K": -690}}, "undoped_conductivity_over_relaxation_time_1e18_per_ohm_m_s": {"900 K": 0.0002}, "undoped_conductivity_over_relaxation_time_by_axis_1e18_per_ohm_m_s": {"a": {"900 K": 0.00022}, "b": {"900 K": 0.00019}, "c": {"900 K": 0.0002}}, "undoped_carriers_of_each_sign_per_cm3": {"900 K": 1100000000000000.0}, "fermi_level_above_the_conduction_band_bottom_eV": {"300 K": [-0.01, 0.1, 0.42, null], "600 K": [-0.07, 0.08, 0.41, null], "900 K": [-0.17, 0.04, 0.39, null]}, "conductivity_mass_in_electron_masses": {"300 K": [0.16, 0.17, 0.23, null], "600 K": [0.17, 0.18, 0.23, null], "900 K": [0.18, 0.19, 0.24, null]}, "seebeck_mass_in_electron_masses": {"300 K": [0.15, 0.16, 0.18, null], "600 K": [0.16, 0.16, 0.18, null], "900 K": [0.16, 0.16, 0.19, null]}, "highest_power_factor_over_relaxation_time_1e10_W_per_m_K2_s": {"300 K": 1.6, "600 K": 4.2, "900 K": 7.6}, "doping_at_that_power_factor_per_cm3": {"300 K": 5e+18, "600 K": 2e+19, "900 K": 3e+19}, "seebeck_coefficient_at_that_power_factor_microvolt_per_K": {"300 K": -132, "600 K": -135, "900 K": -135}, "gap_of_these_bands_eV": 1.64}, "structure": {"cell": {"a": 4.279, "b": 12.809, "c": 6.035}, "sites": [["Mg", "2a", 0, 0, 0], ["Cd", "4d", 0, 0.3343, 0.9967], ["Se", "2b", 0, 0.5, 0.7349], ["Se", "4d", 0, 0.1628, 0.7537]], "relaxed_in": "r²SCAN+rVV10", "starting_structure": "a calculated one from the Alexandria database"}, "ground_state": {"method": "r²SCAN+rVV10", "program": "dft", "energy_above_hull_meV_per_atom": 9, "magnetic_order": "none"}, "notes_on_the_results": {"notes": ["The bands have a gap of 1.64 eV, against a gap of 1.74 eV without spin–orbit coupling.", "Within 0.3 eV of their bottom, the conduction bands have minima at Γ (one valley).", "The undoped values hang on the gap, and the coefficient above all on the assumption that electrons and holes have the same relaxation time. At 900 K they hold only for a perfect crystal, since a real one's defects can outnumber so few carriers. At 900 K the coefficient can be tens of μV/K off, since the sums count no state over 18 kT from the Fermi level. At 300 and 600 K the gap is too wide for the sums to give them.", "A null Seebeck coefficient at one doping is where the Fermi level would lie over 0.5 eV beyond the gap, which wasn't calculated."], "on_the_method": {"known_error": "In our only tests with gaps over 1 eV in r²SCAN, on three oxides and TiCoSb, whose gaps reach 2.2 eV, it fell short of all 14 measured coefficients, typically by a third."}}, "run_times": {"this_property": ["r²SCAN single point, 2 runs (6 atoms): 7 s (72 k-points) and 16 s (240 k-points) on 4 vCPUs.", "r²SCAN single point with band energies, 2 runs (6 atoms, 72 k-points): 9 s (bands at 4 k-points) and 18 s (bands at 78 k-points) on 4 vCPUs (AMD EPYC).", "r²SCAN+SOC single point with band energies, 3 runs (6 atoms, 72 k-points): from 15 s (bands at 48 k-points) to 24 s (bands at 131 k-points) on 16 vCPUs (AMD EPYC), summing to 61 s.", "r²SCAN+SOC single point with band energies (6 atoms, 72 k-points, bands at 4 k-points): 19 s on 4 vCPUs (AMD EPYC).", "BoltzTraP2, band interpolation and Boltzmann transport (6 atoms, 12 bands, 239 irreducible k-points): 14 s on 4 vCPUs (AMD EPYC).", "BoltzTraP2, band interpolation and search for valleys (6 atoms, 12 bands, 239 irreducible k-points): 10 s on 4 vCPUs (AMD EPYC).", "Together these used 22 vCPU-minutes."]}}